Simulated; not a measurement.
{"material": "amorphous Si₁₈Te₈₂", "nominal_atomic_percent": {"Si": 18.0, "Te": 82.0}, "how_its_cells_were_made": "A learned potential (a NEP) cooled 6 melts of about 100 atoms (starting temperature 1200 K) at 0.7 K/ps, under 0.3 GPa, and another, PET-MAD, annealed them. VASP, in r²SCAN+rVV10 without spin, then relaxed each glass's atoms and volume at 0 K. The melts were cooled under a load, which was chosen to bring six trial glasses near their measured densities. So fast a quench leaves more disorder than a real glass has, and the composition may really crystallise or unmix.", "cell": "Number 6 of 6. One cell's values scatter about the glass's.", "atoms_in_the_cell": {"Si": 18, "Te": 82}, "structure": {"method": "A learned potential's quench, last relaxed in r²SCAN+rVV10 by our DFT code.", "cubic_cell_side_angstrom": 15.377, "positions_angstrom": {"Si": [[5.47, 0.16, 2.34], [12.12, 9.81, 9.67], [6.73, 2.61, 9.29], [11.05, 6.93, 11.3], [12.16, 9.59, 6.33], [10.08, 0.95, 9.15], [10.5, 4.27, 3.51], [1.99, 7.98, 9.45], [11.71, 12.95, 14.97], [9.85, 9.67, 9.19], [13.63, 14.07, 0.32], [3.65, 10.03, 6.58], [4.2, 5.33, 10.36], [5.02, 4.45, 12.35], [7.39, 5.88, 2.92], [12.13, 4.94, 14.22], [11.84, 0.1, 12.37], [8.3, 13.05, 1.65]], "Te": [[7.55, 5.34, 5.38], [6.35, 6.17, 13.66], [11.39, 12.99, 12.47], [11.62, 2.92, 0.26], [6.42, 2.44, 11.82], [1.28, 5.96, 8.12], [9.94, 14.82, 7.1], [3.94, 0.93, 6.51], [9.67, 6.0, 1.88], [10.72, 5.36, 5.79], [1.84, 10.51, 12.28], [9.79, 10.38, 6.77], [9.97, 5.79, 13.25], [6.26, 8.05, 2.37], [0.87, 8.49, 3.82], [0.33, 12.68, 0.47], [6.87, 12.82, 14.96], [12.92, 12.12, 9.11], [2.24, 1.17, 9.11], [11.09, 1.12, 5.29], [13.13, 8.07, 8.12], [13.88, 0.55, 13.92], [6.79, 8.09, 6.76], [1.25, 1.27, 11.93], [3.22, 14.4, 2.22], [5.4, 4.5, 8.31], [0.56, 8.17, 11.54], [13.52, 3.91, 12.42], [3.57, 13.28, 13.17], [4.2, 7.68, 5.86], [6.29, 0.62, 0.05], [6.12, 4.03, 1.67], [1.78, 4.57, 10.54], [12.87, 3.72, 2.8], [8.03, 10.24, 14.39], [5.62, 2.38, 3.88], [4.96, 14.15, 10.87], [13.61, 4.89, 5.54], [14.47, 10.69, 14.35], [13.15, 6.96, 15.38], [7.08, 14.05, 3.63], [3.51, 0.7, 13.81], [10.15, 14.63, 0.81], [2.98, 5.98, 2.97], [12.3, 8.44, 4.08], [2.14, 9.31, 1.54], [13.96, 0.24, 6.56], [12.5, 0.83, 9.99], [12.69, 14.8, 2.57], [2.11, 1.5, 1.5], [2.94, 3.8, 13.58], [7.84, 9.4, 4.19], [5.77, 10.75, 7.72], [14.78, 2.84, 7.1], [3.63, 12.45, 9.25], [9.13, 3.26, 8.75], [9.1, 7.31, 9.7], [12.04, 10.62, 0.43], [0.4, 6.34, 14.94], [14.17, 10.36, 3.39], [8.66, 15.21, 10.94], [6.19, 0.42, 8.05], [15.21, 14.79, 4.18], [1.48, 9.95, 7.93], [1.28, 2.0, 4.15], [13.65, 11.63, 6.28], [2.85, 11.79, 4.91], [12.87, 5.5, 10.23], [9.1, 2.14, 3.51], [12.02, 9.14, 12.09], [3.25, 4.08, 4.93], [9.8, 1.48, 12.89], [4.17, 7.29, 14.93], [8.51, 11.54, 10.19], [0.8, 4.71, 1.76], [6.8, 10.25, 11.94], [9.5, 11.03, 2.45], [4.15, 11.03, 2.67], [1.19, 14.0, 8.94], [4.06, 9.88, 14.03], [15.22, 14.3, 11.63], [4.4, 7.84, 10.19]]}}, "density": {"method": "The volume that VASP's r²SCAN+rVV10 gave after the learned potential's quench.", "known_error": "It was about 4% under the measured density in 32 chalcogenide glasses and films.", "g_per_cm3": 5.01}, "thermal_conductivity": {"method": "Calculated by the harmonic theory of Allen and Feldman, in r²SCAN+rVV10 without spin, by our plane-wave PAW DFT code. That relaxed the cell's atoms again at its volume, to 0.003 eV/Å, and found its force constants by perturbation theory, at 300 eV and Γ. They were interpolated to 4×4×4 wavevectors. The long-ranged forces of the Born charges are left out in this cell, where the filled and empty levels at that k-point, which may be a defect's, lie within 0.5 eV, and the levels there are smeared by 0.05 eV. A mode's diffusivity sums its couplings to the others by the heat flux, and we gave that sum's delta function a Gaussian's standard deviation of 0.29 meV, which is four spacings of the lower half of the modes. The modes have Bose–Einstein statistics, and the structure is frozen at every temperature. Anharmonicity, the long free paths of sound waves, any electrons' heat and a film's interfaces are left out.", "known_error": "It usually reads low, and it failed its check on changes. For about 35 chalcogenide glasses and films at room temperature, it gave a median of about 0.75 of the measured value, and 0.6 to 1.15 for eight in ten. Most bulk selenides read about 0.7, as did Ge₂Sb₂Te₅, the best-measured film, while one laboratory's films and two Te-rich glasses mostly read high. It followed the changes among bulk Ge–Ga–Se glasses, but among like tellurides it did worse than assuming none. Other temperatures are unchecked, and many such glasses soften or crystallise below 600 K.", "cautions": ["Some of these results are doubtful; see the notes after them."], "at_300_k_w_per_m_k": 0.113, "along_x_y_and_z_at_300_k_w_per_m_k": [0.11, 0.115, 0.116], "by_temperature_w_per_m_k": {"100 K": 0.108, "150 K": 0.111, "200 K": 0.112, "250 K": 0.113, "300 K": 0.113, "400 K": 0.114, "500 K": 0.114, "600 K": 0.114}, "notes_on_the_results": {"cautions": ["In this cell, some interpolated modes away from Γ are imaginary, and are left out.", "In this cell, halving or doubling the Gaussian changes the value at 300 K by 11%.", "In this cell, halving or doubling the Gaussian changes the value at 100 K by 12%."]}}, "run_times": ["r²SCAN+rVV10 relaxation, perturbation theory and Allen–Feldman sums in our DFT code (100 atoms): 3,295 s on 16 vCPUs (AMD EPYC)."]}